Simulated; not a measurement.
{"formula": "LiCdBO3", "space_group": "P-6", "property": "infrared spectrum", "method": {"name": "r²SCAN, from the harmonic vibrations at Γ and the Born charges", "program": "dft", "known_error": "In our tests of r²SCAN on 200 measured infrared and Raman lines of 41 crystals, half of the frequencies were within 1.6% and nine in ten within 7%, soft ones worst, but no intensity was compared with a measurement."}, "notes": ["By symmetry, the optical modes are 10A′ + 5E″, seen in Raman spectra alone; 7A″, seen in infrared spectra alone; and 12E′, seen in both Raman and infrared spectra.", "Only a few kinds of bond are examined in naming a mode's motion, so it may also stretch others.", "The lines are at their harmonic, transverse frequencies. Stability away from Γ wasn't calculated. Intensities are areas, averaged over directions and for a mole of the formula as it's written. A relative one has the largest as 100, and is null where symmetry forbids the line. Brackets give the direction of the field that is absorbed. Only the main shares of the kinetic energy are given.", "The remaining notes are on the crystal's structure and ground state.", "The gap in r²SCAN is typically 20 to 30% too narrow, by our tests."], "values": {"infrared_active_lines": 19, "strongest_line_cm-1": 1226, "its_intensity_km_per_mol": 2463, "total_intensity_km_per_mol": 3989, "highest_polar_longitudinal_frequency_cm-1": 1359, "lines": [{"frequency_cm-1": 49, "symmetry": "E″", "relative_intensity": null, "raman_active": true, "kinetic_energy": "Cd 79%, O 21%"}, {"frequency_cm-1": 74, "symmetry": "A′", "relative_intensity": null, "raman_active": true, "kinetic_energy": "Cd 79%, O 18%"}, {"frequency_cm-1": 98, "symmetry": "A′", "relative_intensity": null, "raman_active": true, "kinetic_energy": "Cd 81%, O 15%"}, {"frequency_cm-1": 106, "symmetry": "E′ (⊥ c)", "relative_intensity": 0, "raman_active": true, "kinetic_energy": "Cd 90%"}, {"frequency_cm-1": 131, "symmetry": "E″", "relative_intensity": null, "raman_active": true, "kinetic_energy": "O 86%", "motion": "turns BO₃ groups"}, {"frequency_cm-1": 136, "symmetry": "A″ (∥ c)", "relative_intensity": 0, "raman_active": false, "kinetic_energy": "O 57%, Cd 18%", "motion": "shifts BO₃ groups"}, {"frequency_cm-1": 159, "symmetry": "A″ (∥ c)", "relative_intensity": 0, "raman_active": false, "kinetic_energy": "O 80%, B 20%", "motion": "shifts BO₃ groups"}, {"frequency_cm-1": 187, "symmetry": "E″", "relative_intensity": null, "raman_active": true, "kinetic_energy": "O 96%", "motion": "turns BO₃ groups"}, {"frequency_cm-1": 218, "symmetry": "E′ (⊥ c)", "relative_intensity": 11, "raman_active": true, "kinetic_energy": "O 47%, Cd 36%", "motion": "shifts BO₃ groups"}, {"frequency_cm-1": 257, "symmetry": "A″ (∥ c)", "relative_intensity": 7, "raman_active": false, "kinetic_energy": "O 64%, Cd 19%, B 18%", "motion": "shifts BO₃ groups"}, {"frequency_cm-1": 260, "symmetry": "E″", "relative_intensity": null, "raman_active": true, "kinetic_energy": "O 79%, Cd 20%", "motion": "turns BO₃ groups"}, {"frequency_cm-1": 275, "symmetry": "E′ (⊥ c)", "relative_intensity": 0, "raman_active": true, "kinetic_energy": "O 70%, B 20%", "motion": "shifts BO₃ groups"}, {"frequency_cm-1": 293, "symmetry": "A′", "relative_intensity": null, "raman_active": true, "kinetic_energy": "O 77%, Cd 20%", "motion": "turns BO₃ groups"}, {"frequency_cm-1": 296, "symmetry": "E′ (⊥ c)", "relative_intensity": 0, "raman_active": true, "kinetic_energy": "O 73%, B 18%", "motion": "shifts BO₃ groups"}, {"frequency_cm-1": 316, "symmetry": "A′", "relative_intensity": null, "raman_active": true, "kinetic_energy": "O 79%, Cd 16%", "motion": "turns BO₃ groups"}, {"frequency_cm-1": 362, "symmetry": "A′", "relative_intensity": null, "raman_active": true, "kinetic_energy": "O 97%", "motion": "turns BO₃ groups"}, {"frequency_cm-1": 376, "symmetry": "A″ (∥ c)", "relative_intensity": 7, "raman_active": false, "kinetic_energy": "Li 84%"}, {"frequency_cm-1": 380, "symmetry": "E″", "relative_intensity": null, "raman_active": true, "kinetic_energy": "Li 82%, O 18%"}, {"frequency_cm-1": 452, "symmetry": "E′ (⊥ c)", "relative_intensity": 5, "raman_active": true, "kinetic_energy": "Li 76%, O 22%"}, {"frequency_cm-1": 474, "symmetry": "E′ (⊥ c)", "relative_intensity": 21, "raman_active": true, "kinetic_energy": "Li 85%"}, {"frequency_cm-1": 488, "symmetry": "A′", "relative_intensity": null, "raman_active": true, "kinetic_energy": "Li 90%"}, {"frequency_cm-1": 490, "symmetry": "A′", "relative_intensity": null, "raman_active": true, "kinetic_energy": "Li 91%"}, {"frequency_cm-1": 610, "symmetry": "E′ (⊥ c)", "relative_intensity": 0, "raman_active": true, "kinetic_energy": "O 92%", "motion": "bends BO₃ groups"}, {"frequency_cm-1": 624, "symmetry": "E′ (⊥ c)", "relative_intensity": 1, "raman_active": true, "kinetic_energy": "O 89%", "motion": "bends BO₃ groups"}, {"frequency_cm-1": 636, "symmetry": "E′ (⊥ c)", "relative_intensity": 0, "raman_active": true, "kinetic_energy": "O 82%", "motion": "bends BO₃ groups"}, {"frequency_cm-1": 719, "symmetry": "A″ (∥ c)", "relative_intensity": 1, "raman_active": false, "kinetic_energy": "B 80%, O 20%", "motion": "bends BO₃ groups"}, {"frequency_cm-1": 722, "symmetry": "A″ (∥ c)", "relative_intensity": 3, "raman_active": false, "kinetic_energy": "B 80%, O 20%", "motion": "bends BO₃ groups"}, {"frequency_cm-1": 726, "symmetry": "A″ (∥ c)", "relative_intensity": 2, "raman_active": false, "kinetic_energy": "B 79%, O 21%", "motion": "bends BO₃ groups"}, {"frequency_cm-1": 914, "symmetry": "A′", "relative_intensity": null, "raman_active": true, "kinetic_energy": "O 99%", "motion": "stretches B–O symmetrically"}, {"frequency_cm-1": 932, "symmetry": "A′", "relative_intensity": null, "raman_active": true, "kinetic_energy": "O 98%", "motion": "stretches B–O symmetrically"}, {"frequency_cm-1": 942, "symmetry": "A′", "relative_intensity": null, "raman_active": true, "kinetic_energy": "O 99%", "motion": "stretches B–O symmetrically"}, {"frequency_cm-1": 1226, "symmetry": "E′ (⊥ c)", "relative_intensity": 100, "raman_active": true, "kinetic_energy": "B 75%, O 25%", "motion": "stretches B–O antisymmetrically"}, {"frequency_cm-1": 1282, "symmetry": "E′ (⊥ c)", "relative_intensity": 0, "raman_active": true, "kinetic_energy": "B 74%, O 26%", "motion": "stretches B–O antisymmetrically"}, {"frequency_cm-1": 1325, "symmetry": "E′ (⊥ c)", "relative_intensity": 2, "raman_active": true, "kinetic_energy": "B 73%, O 27%", "motion": "stretches B–O antisymmetrically"}]}, "structure": {"cell": {"a": 8.312, "c": 3.255}, "sites": [["Li", "3j", 0.3832, 0.0413, 0], ["Cd", "3k", 0.0302, 0.7027, 0.5], ["B", "1a", 0, 0, 0], ["B", "1c", "1/3", "2/3", 0], ["B", "1f", "2/3", "1/3", 0.5], ["O", "3j", 0.1915, 0.1055, 0], ["O", "3j", 0.2276, 0.4755, 0], ["O", "3k", 0.5402, 0.1446, 0.5]], "relaxed_in": "r²SCAN", "starting_structure": "a measured one from the Crystallography Open Database"}, "ground_state": {"method": "r²SCAN", "program": "dft", "energy_above_hull_meV_per_atom": 0, "magnetic_order": "none"}, "notes_on_the_results": {"notes": ["The Born charges, as means over directions and each element's atoms, are 1.04 for Li, 2.32 for Cd, 2.00 for B and −1.78 for O. A line's dipole needn't follow from the mean Born charges, since their principal values run from 0.37 to 2.86 for B and from −2.62 to −1.13 for O."]}, "run_times": {"this_property": ["r²SCAN DFPT Γ-point phonons, permittivity and Born charges with their ground state (18 atoms, 63 k-points, further k-points of its own for the field's response): 1.8 min on 4 vCPUs (Intel Xeon Platinum 8488C)."]}}